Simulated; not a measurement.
{"formula": "Ca2RhSnGe", "space_group": "C2/m", "property": "relaxed structure and formation energy", "method": {"name": "r²SCAN", "program": "dft", "known_error": "On alloys and other crystals with few anions or none in our tests, it missed measured formation enthalpies by 0.05 eV per atom and volumes by 1.5% on average. Its competing phases and elements may have used any of our builds. Put on one zero, their energies agreed within 0.13 meV per atom in nine of ten, but about one magnetic run in fifty ended in another state."}, "notes": ["A learned potential took the relaxation's first steps, and DFT finished it. No distortion of lower symmetry was looked for, except any that an order of spins or orbitals brings, so the crystal may be unstable against one.", "The values with spin–orbit coupling rest on a further run, with no atom moved. All the others leave it out.", "The hull is built from a list of measured and predicted phases of these elements, in the same method. Most of those were relaxed by a learned potential and then loosely by DFT, which in a few left the potential's cell as it was.", "In our tests the cohesive energies of 22 transition metals missed by 0.4 eV per atom on average, and a compound carries its elements' errors in proportion.", "The states at the Fermi level are averaged over about 0.1 eV.", "A label such as Ca1 counts that element's sites, in the structure's order.", "The formation energy is relative to fcc Ca, fcc Rh, grey Sn and diamond Ge.", "Our list of phases has no other structure of this formula, so none was compared.", "r²SCAN puts grey tin, the reference for Sn, about 0.1 eV per atom too far below white tin, the metal (against the real difference in Mehl et al., arXiv:2010.07168). So a metal's formation energy can be about 0.1 eV too high for each Sn atom, as our fit to measured intermetallics also finds, with a wide scatter. That changes its energy above the hull only where elemental Sn is a competing phase."], "structure": {"cell": {"a": 10.8, "b": 4.488, "c": 10.754, "beta": 116.06}, "sites": [["Ca", "4i", 0.009, 0, 0.1843], ["Ca", "4i", 0.1832, 0, 0.6024], ["Rh", "4i", 0.2909, 0, 0.1724], ["Sn", "4i", 0.3349, 0, 0.9419], ["Ge", "4i", 0.4865, 0, 0.6141]], "relaxed_in": "r²SCAN", "before_relaxation": {"source": "a calculated one from the Open Quantum Materials Database", "space_group": "C2/m", "cell": {"a": 10.856, "b": 4.512, "c": 10.786, "beta": 115.85}, "sites": [["Ca", "4i", 0.008, 0, 0.1846], ["Ca", "4i", 0.1831, 0, 0.6015], ["Rh", "4i", 0.2908, 0, 0.1738], ["Sn", "4i", 0.3367, 0, 0.9421], ["Ge", "4i", 0.4855, 0, 0.614]]}}, "values": {"formation_energy_eV_per_atom": -0.754, "energy_above_hull_meV_per_atom": 59, "cohesive_energy_eV_per_atom": 4.1, "band_gap_eV": 0.0, "states_at_fermi_level_per_eV_per_atom": 0.53, "unenhanced_sommerfeld_coefficient_mJ_per_K2_per_mol_of_atoms": 1.25, "density_g_per_cm3": 5.31, "volume_Å3_per_atom": 23.41, "magnetic_order": "none", "formation_energy_with_spin_orbit_eV_per_atom": -0.753, "band_gap_with_spin_orbit_eV": 0.0, "states_at_fermi_level_with_spin_orbit_per_eV_per_atom": 0.53, "dimensions_of_bonding": 3, "is_polar": false, "nearest_neighbours_Å": {"Rh–Ge": 2.49, "Rh–Sn": 2.63, "Ca–Rh": 3.1, "Ca–Ge": 3.11}, "neighbours": {"Ca1": "3 Rh (1 at 3.10 and 2 at 3.21 Å), 2 Ge at 3.11 Å, 5 Sn (2 at 3.33, 1 at 3.35 and 2 at 3.43 Å) and 4 Ca (1 at 3.71, 2 at 3.83 and 1 at 3.88 Å) [1 more Rh at 3.78 Å]", "Ca2": "5 Ge (2 at 3.13, 2 at 3.17 and 1 at 3.22 Å), 2 Rh at 3.22 Å, 1 Sn at 3.28 Å and 6 Ca at 3.59 to 3.84 Å", "Rh": "1 Ge at 2.49 Å, 3 Sn (2 at 2.63 and 1 at 2.72 Å) and 5 Ca (1 at 3.10, 2 at 3.21 and 2 at 3.22 Å)", "Sn": "3 Rh (2 at 2.63 and 1 at 2.72 Å), 1 Sn at 3.22 Å and 6 Ca at 3.28 to 3.43 Å", "Ge": "1 Rh at 2.49 Å, 1 Ge at 2.60 Å (Rh–Ge–Ge 114°) and 7 Ca at 3.11 to 3.22 Å"}, "lowest_mixture_of_other_formulas": [{"formula": "CaRh2Ge2", "space_group": "I4/mmm", "share_of_atoms": 0.5, "formation_energy_eV_per_atom": -0.867, "structure_is_from": "the Materials Project"}, {"formula": "Ca2Sn", "space_group": "Pnma", "share_of_atoms": 0.3, "formation_energy_eV_per_atom": -0.766, "structure_is_from": "the Materials Project"}, {"formula": "CaSn", "space_group": "Cmcm", "share_of_atoms": 0.2, "formation_energy_eV_per_atom": -0.75, "structure_is_from": "the Materials Project"}], "energy_above_that_mixture_meV_per_atom": 59}, "notes_on_the_results": {"notes": ["No lower state came from starting with parallel or opposed spins."]}, "run_times": {"relaxation_and_ground_state": ["The learned potential PET-MAD, first guess at the structure, which DFT may not use (10 atoms): 10 s on 4 vCPUs (AMD EPYC).", "r²SCAN single point, 4 runs (10 atoms): from 15 s (128 k-points, light settings) to 25 s (50 k-points, spin-polarised) on 4 vCPUs (Intel Xeon), summing to 74 s.", "r²SCAN single point, 8 runs: from 12 s (10 atoms, 128 k-points, spin-polarised, light settings) to 37 s (20 atoms, 64 k-points, spin-polarised, light settings) on 16 vCPUs (Intel Xeon), summing to 3.0 min.", "r²SCAN relaxation (10 atoms, 196 k-points, 6 steps): 27 s on 16 vCPUs (Intel Xeon).", "r²SCAN single point with band energies (10 atoms, 240 k-points, bands at 278 k-points): 38 s on 16 vCPUs (Intel Xeon).", "r²SCAN single point with density of states (10 atoms, 100 k-points, 800-point k-mesh for the density of states): 28 s on 16 vCPUs (Intel Xeon).", "r²SCAN+SOC single point with density of states (10 atoms, 100 k-points, 800-point k-mesh for the density of states): 72 s on 16 vCPUs (Intel Xeon).", "Together these used 97 vCPU-minutes."]}}